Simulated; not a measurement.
{"formula": "Au2InSb", "space_group": "Pm", "property": "electric field gradients and quadrupole couplings", "method": {"name": "r²SCAN", "program": "dft", "known_error": "These runs use's own PAW data, which differ from the ground state's."}, "notes": ["The gradients are for atoms at rest. Vzz is the tensor's principal value of largest size. A coupling is the size of eQVzz/h, for the isotope's tabulated quadrupole moment Q (Stone, IAEA, INDC(NDS)-0833, 2021). A site's number counts its element's sites in the structure's order.", "Spin–orbit coupling is left out, which can move the gradients at and beside Au, In and Sb. In our tests it moved some heavy elements' by next to nothing, and Bi's in Bi₂Se₃ by over half."], "caution": "Some of these results are doubtful; see the notes after them.", "structure": {"cell": {"a": 4.158, "b": 3.896, "c": 5.609, "beta": 103.61}, "sites": [["Au", "1a", 0, 0, 0], ["Au", "1b", 0.3376, 0.5, 0.3968], ["In", "1a", 0.8559, 0, 0.4842], ["Sb", "1b", 0.4761, 0.5, 0.9133]], "relaxed_in": "r²SCAN", "starting_structure": "a calculated one from the Alexandria database"}, "values": {"sites": {"Au1": {"Vzz_1e21_V_per_m2": -3.39, "asymmetry": 0.2, "Vzz_axis": "at 71° to its shortest bond (to In)", "isotope": "197Au", "quadrupole_coupling_size_MHz": 44.9, "highest_NQR_line_MHz": 22.6}, "Au2": {"Vzz_1e21_V_per_m2": -9.47, "asymmetry": 0.22, "Vzz_axis": "towards a neighbouring Sb", "isotope": "197Au", "quadrupole_coupling_size_MHz": 125, "highest_NQR_line_MHz": 63.2}, "In": {"Vzz_1e21_V_per_m2": -5.42, "asymmetry": 0.14, "isotope": "115In", "quadrupole_coupling_size_MHz": 101, "highest_NQR_line_MHz": 16.8}, "Sb": {"Vzz_1e21_V_per_m2": -1.25, "asymmetry": 0.67, "isotope": "121Sb", "quadrupole_coupling_size_MHz": 16.4, "highest_NQR_line_MHz": 4.59}}}, "ground_state": {"method": "r²SCAN", "program": "dft", "energy_above_hull_meV_per_atom": 43, "magnetic_order": "none"}, "notes_on_the_results": {"notes": ["By Löwdin's projections in the DFT code, Au1's d orbitals hold 9.63 electrons, and dxy + dx²−y² − (dxz + dyz)/2 − dz² is +0.02, with z along the axis of Vzz; Au2's d orbitals hold 9.65 electrons, and dxy + dx²−y² − (dxz + dyz)/2 − dz² is +0.02, with z along the axis of Vzz. These counts move charge from anions to cations, so they compare only between sites with like neighbours, and to about 0.03 electron. A positive imbalance makes Vzz more positive, but uneven p orbitals, which aren't counted, often outweigh it.", "The gradient at Au1 and Au2 is less sure than the known error says. Those of linear gold(I) were 11 to 38% too small, and those of square-planar gold(III) up to 1.9 mm/s off, most of all where the measured one is near zero.", "At In and Sb, a coarser mesh of k-points may change the gradient by up to a quarter, or by 0.04 × 10²¹ V/m² where it is small.", "The remaining notes are on the crystal's structure and ground state.", "The crystal lies 43 meV per atom above another structure of this formula, one built by analogy with a form of Pt₂InSb, in space group P-6m2."]}, "run_times": {"this_property": ["r²SCAN single point with electric field gradients (4 atoms, 11,400 k-points): 83 s on 16 vCPUs (Intel Xeon).", "r²SCAN single point with electric field gradients on a coarser k-mesh as a check (4 atoms, 4,500 k-points): 4.0 min on 4 vCPUs (Intel Xeon).", "r²SCAN single point (4 atoms, 2,376 k-points): 13 s on 16 vCPUs (AMD EPYC).", "Together these used 42 vCPU-minutes."]}}